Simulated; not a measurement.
{"formula": "Al2GeO4(OH)2", "space_group": "C2/c", "property": "band gap", "method": {"name": "HSE06, without phonons or spin–orbit coupling, but for the values that name the coupling", "program": "dft"}, "notes": ["HSE06's band edges were sought on its k-mesh, at points where the ground state's bands lie at or near their edges, and where its own levels pointed to a narrower gap. So a place that symmetry doesn't fix is usually taken from those bands, and is only rough.", "Coordinates of k are in the reciprocal axes of the conventional cell."], "values": {"band_gap_eV": 6.3, "gap_type": "indirect", "valence_top_at": "near k = (0.12, 0.53, 0.19)", "conduction_bottom_at": "Γ", "least_direct_gap_eV": 6.37, "least_direct_gap_at": "Γ", "band_gap_with_spin_orbit_eV": 6.31}, "structure": {"cell": {"a": 5.324, "b": 8.405, "c": 8.954, "beta": 102.29}, "sites": [["Al", "8f", 0.0774, 0.134, 0.4139], ["Ge", "4e", 0, 0.778, 0.25], ["O", "8f", 0.0701, 0.0921, 0.91], ["O", "8f", 0.0955, 0.3492, 0.4594], ["O", "8f", 0.2284, 0.1552, 0.2376], ["H", "8f", 0.0664, 0.4039, 0.0505]], "relaxed_in": "r²SCAN", "starting_structure": "a calculated one from the Materials Project"}, "ground_state": {"method": "r²SCAN", "program": "dft", "energy_above_hull_meV_per_atom": 7, "band_gap_eV": 5.08, "magnetic_order": "none"}, "notes_on_the_results": {"notes": ["The gap with spin–orbit coupling is HSE06's, plus the 0.01 eV that the coupling adds to the gap in r²SCAN on this structure."], "on_the_method": {"known_error": "In our tests on 19 crystals other than halides to which it gave over 6 eV, HSE06 missed the measured gap, mostly an edge of absorption, by 0.65 eV on average, and was usually too narrow."}}, "run_times": {"this_property": ["HSE06 single point with band energies (22 atoms, 30 k-points, bands at 6 k-points): 23 s on 16 vCPUs (AMD EPYC).", "r²SCAN+SOC single point with band energies (22 atoms, 48 k-points, with a search for the band edges over many further k-points): 11 s on 16 vCPUs (AMD EPYC).", "Together these used 9.1 vCPU-minutes.", "Of these, the runs added for a study of the band edges with spin–orbit coupling (methods run: r²SCAN+SOC) used 2.9 vCPU-minutes.", "A calculation may also rest on runs that weren't added for it."]}}